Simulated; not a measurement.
{"formula": "ScFe3C", "space_group": "Pm-3m", "property": "magnetic ground state among collinear orders", "method": {"name": "r²SCAN", "program": "dft", "known_error": "On metals of V to Ni other than oxides and halides in our tests, it told rightly whether a magnet has a net moment or is an antiferromagnet in 82 of 96, made strong magnets' net moments 14% too large on average, and gave moments to 13 of 22 that have no magnetic order. Its competing phases and elements may have used any of our builds. Put on one zero, their energies agreed within 0.13 meV per atom in nine of ten, but about one magnetic run in fifty ended in another state."}, "notes": ["The moments are spins alone, and a site's is that within a sphere whose radius is about 0.4 of its atom's shortest bond.", "r²SCAN puts the magnetic metals Cr, Fe and Co too low in energy beside many of their compounds, so one that has been made can seem unstable, most of all where that element is among its competing phases.", "Plain r²SCAN's moments in the antiferromagnetic metals that we tested were about right where the measured ones are large, but 1 to 2 μB too high where those are about 2 μB or less. Plain r²SCAN also gives moments, small or large, to many metals that have no magnetic order."], "caution": "Some of these results are doubtful; see the notes after them.", "structure": {"cell": {"a": 3.915}, "sites": [["Sc", "1a", 0, 0, 0], ["Fe", "3c", 0, 0.5, 0.5], ["C", "1b", 0.5, 0.5, 0.5]], "relaxed_in": "r²SCAN", "starting_structure": "a calculated one from the Alexandria database"}, "values": {"magnetic_order": "antiferromagnetic", "kind_of_order_is_decided_in_this_method": false, "net_moment_μB_per_formula_unit": 0.0, "site_moments_μB": {"Fe": [2.02, -2.02]}, "list_of_orders": [{"order": "spins opposed in 2/3 of the Fe–Fe pairs at 2.80 Å and none of the bridged Fe–Fe pairs at 3.96 Å", "energy_meV_per_magnetic_atom": -16.0}, {"order": "the ground state's order (spins opposed in half of the Fe–Fe pairs at 2.80 Å and all of the bridged Fe–Fe pairs at 3.96 Å)", "energy_meV_per_magnetic_atom": -4.3}, {"order": "parallel spins on Fe with Sc opposed (2.5 μB on Fe)", "energy_meV_per_magnetic_atom": 0}]}, "ground_state": {"method": "r²SCAN", "program": "dft", "energy_above_hull_meV_per_atom": 243}, "notes_on_the_results": {"notes": ["By their coarse meshes of k-points, the list's energies can be several meV off.", "The magnetic order is undecided, since the lowest states are too close to rank with confidence. One of them has a net moment of 2.4 μB per formula unit, and the values are for another. Spins are opposed in half of the Fe–Fe pairs at 2.77 Å and in all at 3.91 Å. The spins form alternating (111) layers, 2.3 Å apart.", "This is the lowest state found from seven collinear starts. The list's distances and energies, per Fe, are from rougher runs with fewer k-points, on the structure relaxed from parallel spins. With the two compared states relaxed and with the full k-points, this state lies 19.7 meV per Fe below the state whose large Fe spins are parallel. The order that is lowest in the list ends 0.7 meV per Fe above this one. The list leaves out further states, from +1.2 up.", "By our own fit to the orders' energies, the Fe–Fe pairs at 2.80 Å favour opposed spins, yet this order has half of them parallel. So a non-collinear order, which this search leaves out, may be lower.", "In its magnetic order, a distortion strains the crystal by up to 2.5%, which is averaged out in the structure that is given."]}}